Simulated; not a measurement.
{"formula": "Ba3Sr2Au", "space_group": "Immm", "property": "relaxed structure and formation energy", "method": {"name": "r²SCAN", "program": "dft", "known_error": "On alloys and other crystals with few anions or none in our tests, it missed measured formation enthalpies by 0.05 eV per atom and volumes by 1.5% on average. Its competing phases and elements may have used any of our builds. Put on one zero, their energies agreed within 0.13 meV per atom in nine of ten, but about one magnetic run in fifty ended in another state."}, "notes": ["A learned potential took the relaxation's first steps, and DFT finished it. No distortion of lower symmetry was looked for, except any that an order of spins or orbitals brings, so the crystal may be unstable against one.", "In our tests the cohesive energies of 22 transition metals missed by 0.4 eV per atom on average, and a compound carries its elements' errors in proportion.", "The states at the Fermi level are averaged over about 0.1 eV.", "A label such as Ba1 counts that element's sites, in the structure's order.", "Our list of phases has no other structure of this formula, so none was compared."], "values": {"formation_energy_eV_per_atom": null, "energy_above_hull_meV_per_atom": null, "cohesive_energy_eV_per_atom": 2.47, "band_gap_eV": 0.0, "states_at_fermi_level_per_eV_per_atom": 0.99, "unenhanced_sommerfeld_coefficient_mJ_per_K2_per_mol_of_atoms": 2.33, "density_g_per_cm3": 3.89, "volume_Å3_per_atom": 55.74, "magnetic_order": "antiferromagnetic", "kind_of_order_is_decided_in_this_method": true, "net_moment_μB_per_formula_unit": 0.0, "dimensions_of_bonding": 3, "is_polar": false, "nearest_neighbours_Å": {"Ba–Au": 3.24, "Ba–Sr": 4.38}, "neighbours": {"Ba1": "2 Au at 3.24 Å (180° apart), 10 Ba (2 at 4.55 and 8 at 4.60 Å) and 2 Sr at 4.63 Å", "Ba2": "2 Au at 3.26 Å (88° apart), 5 Sr (1 at 4.38 and 4 at 4.57 Å) and 7 Ba (2 at 4.55, 4 at 4.60 and 1 at 4.68 Å)", "Sr": "6 Ba (1 at 4.38, 4 at 4.57 and 1 at 4.63 Å) and 6 Sr (4 at 4.47 and 2 at 4.55 Å) [cuboctahedron]", "Au": "6 Ba (2 at 3.24 and 4 at 3.26 Å) [octahedron]"}, "lowest_mixture_of_other_formulas": null, "energy_above_that_mixture_meV_per_atom": null}, "structure": {"cell": {"a": 4.551, "b": 6.478, "c": 22.69}, "sites": [["Ba", "2a", 0, 0, 0], ["Ba", "4i", 0, 0, 0.3969], ["Sr", "4i", 0, 0, 0.2041], ["Au", "2d", 0.5, 0, 0.5]], "relaxed_in": "r²SCAN", "before_relaxation": {"source": "a calculated one from the Alexandria database", "space_group": "Immm", "cell": {"a": 4.521, "b": 6.467, "c": 22.58}, "sites": [["Ba", "2a", 0, 0, 0], ["Ba", "4i", 0, 0, 0.395], ["Sr", "4i", 0, 0, 0.2037], ["Au", "2d", 0.5, 0, 0.5]]}}, "notes_on_the_results": {"notes": ["The hull is built from a list of measured and predicted phases of these elements, in the same method. Most of those were relaxed by a learned potential and then loosely by DFT, which in a few left the potential's cell as it was. Unlike the crystal, the competing phases and elements weren't searched for opposed orders of spins that no one atom holds, which could lower some of them.", "The formation energy is relative to bcc Ba, fcc Sr (ferromagnetic in r²SCAN, unlike the real metal; the moments lower that metal by about 8 meV per Sr atom) and fcc Au. The magnetic state that is counted for Sr and Ba may not be the lowest in this method, and a lower one would raise the formation energy.", "Each spin is spread over several atoms or lies between them. The spin density's absolute value adds up to 2.29 μB per formula unit, and the moments within atomic spheres, without their signs, to 0.08. The state that counts as parallel spins has a net moment of 0.33 μB per formula unit, though part of that state's own spin density is opposed, so that its absolute value adds up to 1.28. DFT often gives a metal weak moments that the real one lacks, so this one's may not be real.", "Its bands and formation energy have no values with spin–orbit coupling, since the run with it ended with other moments than the run without, which may or may not be the coupling's doing. Those runs have no gap, with the coupling or without it."]}, "run_times": {"relaxation_and_ground_state": ["The learned potential PET-MAD, first guess at the structure, which DFT may not use (6 atoms): 9 s on 4 vCPUs (AMD EPYC).", "r²SCAN single point, 7 runs: from 8 s (6 atoms, 96 k-points, light settings) to 95 s (12 atoms, 48 k-points, spin-polarised, light settings) on 4 vCPUs, summing to 5.0 min.", "r²SCAN single point, 3 runs (12 atoms, 60 k-points, spin-polarised, light settings): 17 to 68 s each on 16 vCPUs, summing to 1.9 min.", "r²SCAN relaxation, 3 runs (6 atoms): from 15 s (336 k-points, 4 steps) to 98 s (336 k-points, spin-polarised, 4 steps) on 16 vCPUs, summing to 2.2 min.", "r²SCAN single point, 13 runs (spin-polarised): from 19 s (6 atoms, 48 k-points, light settings) to 15 min (12 atoms, 240 k-points) on 4 vCPUs (Intel Xeon), summing to 54 min.", "r²SCAN relaxation (12 atoms, 240 k-points, spin-polarised, 4 steps): 2.0 min on 16 vCPUs (Intel Xeon).", "r²SCAN single point with band energies (12 atoms, 240 k-points, bands at 138 k-points, spin-polarised): 2.1 min on 16 vCPUs (Intel Xeon).", "r²SCAN single point with density of states (12 atoms, 48 k-points, 384-point k-mesh for the density of states, spin-polarised): 3.9 min on 4 vCPUs (Intel Xeon).", "r²SCAN+SOC single point with density of states (12 atoms, 48 k-points, 384-point k-mesh for the density of states): 36 min on 16 vCPUs (Intel Xeon).", "Together these used 16 vCPU-hours."]}}